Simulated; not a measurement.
{"formula": "FeRh5Ga6", "space_group": "Immm", "property": "plasma frequency and Fermi velocity", "method": {"name": "r²SCAN", "program": "The DFT code and BoltzTraP2 26.3.1", "known_error": "In our tests on 28 metals, its plasma frequencies missed the measured ones by 13% in the median and were mostly too high, most of all in the magnets Fe and FeSn, at 1.7 and 2.6 times the measured."}, "notes": ["BoltzTraP2 interpolated the bands from 3818 irreducible k-points. The sums over the Fermi surface are at 300 K, without spin–orbit coupling. The plasma frequency is Drude's, unscreened. All electrons are taken to have one mean free path λ, which isn't calculated. Correlations that make electrons heavier are left out.", "These are the figures of the magnetic order that is given, and can change much with that order.", "The remaining notes are on the crystal's structure and ground state.", "r²SCAN puts the magnetic metals Cr, Fe and Co too low in energy beside many of their compounds, so one that has been made can seem unstable, most of all where that element is among its competing phases.", "r²SCAN can give a metal moments that are too large, or that the real one lacks, and can choose the wrong order."], "values": {"plasma_frequency_eV": 3.27, "rms_fermi_velocity_1e5_m_per_s": 5.06, "resistivity_times_mean_free_path_1e-16_ohm_m2": 25.1, "lowest_plasma_frequency_eV": 3.03, "highest_plasma_frequency_eV": 3.55, "resistivity_times_mean_free_path_along_best_axis_1e-16_ohm_m2": 21.9, "resistivity_times_mean_free_path_along_worst_axis_1e-16_ohm_m2": 28.2}, "structure": {"cell": {"a": 4.231, "b": 5.936, "c": 12.719}, "sites": [["Fe", "2a", 0, 0, 0], ["Rh", "2d", 0.5, 0, 0.5], ["Rh", "4i", 0, 0, 0.3362], ["Rh", "4j", 0.5, 0, 0.1729], ["Ga", "4h", 0, 0.2619, 0.5], ["Ga", "8l", 0, 0.2443, 0.1629]], "relaxed_in": "r²SCAN", "starting_structure": "a calculated one from the Alexandria database"}, "ground_state": {"method": "r²SCAN", "program": "dft", "energy_above_hull_meV_per_atom": 43, "magnetic_order": "antiferromagnetic"}, "notes_on_the_results": {"notes": ["The plasma frequency is 3.55 eV along a, 3.22 along b and 3.03 along c, with a root mean square of 3.27. On their own k-mesh, these sums have 0.21 states per eV and atom at the Fermi level.", "The resistivity times λ is 21.9 × 10⁻¹⁶ Ω m² along a, 26.2 along b and 28.2 along c, with a harmonic mean of 25.1."]}, "run_times": {"this_property": ["r²SCAN single point with band energies, 23 runs (24 atoms, 288 k-points, spin-polarised): from 51 s (bands at 72 k-points) to 4.8 min (bands at 347 k-points) on 16 vCPUs, summing to 46 min.", "BoltzTraP2, band interpolation and Boltzmann transport, 4 runs (24 atoms, 20 bands): from 4 s (72 irreducible k-points) to 14 s (1,418 irreducible k-points) on 4 vCPUs (AMD EPYC), summing to 30 s.", "BoltzTraP2, band interpolation and Boltzmann transport (24 atoms, 20 bands, 3,818 irreducible k-points): 42 s on 32 vCPUs (AMD EPYC).", "Together these used 13 vCPU-hours."]}}